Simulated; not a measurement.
{"formula": "Li6CuB4O10", "space_group": "P1", "property": "magnetic ordering temperature, exchange couplings and magnons", "method": {"name": "r²SCAN+U (U = 3 eV on Cu) fit to collinear orders' energies, with a classical Monte Carlo", "program": "The DFT code and UppASD 6.0.2", "known_error": "Our tests had too few crystals with such spins to give its error."}, "notes": ["These values belong to the calculated collinear order, which may well not be the real one, and another order would have others.", "The couplings are from the energies of collinear orders, with the relaxed crystal held. 14 runs were made, in cells of up to 42 atoms. The k-meshes have 24 to 36 points.", "Without a U, this fit gave KCuF₃ five times its measured temperature, so with spins on Cu its temperatures may be far too high.", "The model leaves out anisotropy, which can hold a collinear order against a small gain.", "The Curie–Weiss temperature is much rougher than an ordering temperature, and can have the wrong sign where couplings compete.", "A coupling's neighbours are the number of such pairs that an atom of its first site has, on average.", "With the same couplings, quantum spins S would have mean-field and Curie–Weiss temperatures (S + 1)/S times as large as these classical ones.", "With a U the couplings and magnons may still be too strong. Classical spins order too low, which can hide that in the temperature.", "The remaining notes are on the crystal's structure and ground state.", "A real form can lie above another if it is made at high pressure or temperature. DFT can also misrank two forms, as r²SCAN puts rutile above anatase, and hcp Co above bcc.", "In our tests on ten oxides and oxychlorides of divalent Cu, the gap in r²SCAN with a U missed measured ones by 0.4 eV on average, and was from 1.0 too narrow to 0.4 too wide.", "r²SCAN+U can choose the wrong magnetic order, or give one to a crystal that really has none."], "caution": "Some of these results are doubtful; see the notes after them.", "values": {"curie_temperature_K": null, "mean_field_temperature_K": null, "curie_weiss_temperature_K": -0.23, "model_keeps_the_order": false, "magnon_bandwidth_meV": null, "mean_spins_with_what_they_induce_μB": {"Cu": 1.0}, "chief_couplings": [{"pair": "Cu–Cu", "distance_Å": 6.26, "neighbours": 2, "J_meV": -0.02}, {"pair": "Cu–Cu", "distance_Å": 6.91, "neighbours": 2, "J_meV": -0.01}, {"pair": "Cu–Cu", "distance_Å": 7.23, "neighbours": 2, "J_meV": 0.0}]}, "structure": {"cell": {"a": 4.686, "b": 6.258, "c": 7.197, "alpha": 81.04, "beta": 71.47, "gamma": 76.8}, "sites": [["Li", "1a", 0, 0, 0], ["Li", "1a", 0.0276, 0.5992, 0.1902], ["Li", "1a", 0.0774, 0.4656, 0.9032], ["Li", "1a", 0.5834, 0.2602, 0.8424], ["Li", "1a", 0.6536, 0.7747, 0.7814], ["Li", "1a", 0.8763, 0.4618, 0.5643], ["Cu", "1a", 0.8849, 0.9559, 0.4022], ["B", "1a", 0.2654, 0.1665, 0.6192], ["B", "1a", 0.3531, 0.6468, 0.5502], ["B", "1a", 0.4142, 0.2374, 0.2392], ["B", "1a", 0.5211, 0.7457, 0.1774], ["O", "1a", 0.0217, 0.2272, 0.777], ["O", "1a", 0.0479, 0.717, 0.5711], ["O", "1a", 0.2084, 0.244, 0.4356], ["O", "1a", 0.2319, 0.8382, 0.172], ["O", "1a", 0.3021, 0.3455, 0.0933], ["O", "1a", 0.4602, 0.552, 0.7029], ["O", "1a", 0.5414, 0.0523, 0.6359], ["O", "1a", 0.5767, 0.6596, 0.3627], ["O", "1a", 0.7053, 0.1284, 0.213], ["O", "1a", 0.7724, 0.7207, 0.0185]], "relaxed_in": "r²SCAN+U (U = 3 eV on Cu)", "starting_structure": "a measured one from the Crystallography Open Database"}, "ground_state": {"method": "r²SCAN+U", "program": "dft", "energy_above_hull_meV_per_atom": 38, "magnetic_order": "ferromagnetic", "kind_of_order_is_decided_in_this_method": false}, "notes_on_the_results": {"notes": ["They are fitted to E = −Σ J e·e over pairs of unit vectors, so a positive J favours parallel spins. There are 6 couplings, out to 8.8 Å, which take in those of longer bonds. Of the couplings, 3 are too small to tell from none, and taken as none. The fit has no separate term for one bond within that reach, at 8.63 Å, so its coupling is either missing or taken in by others. The fit misses the energies by 0.00 meV per spin, where those energies span 0.07 meV per spin. One of the orders lies 0.06 meV per spin below the calculated order.", "All of one atom's couplings add up to: Cu −0.06 meV.", "Cooled in UppASD, the model ends in another collinear order, 0.06 meV per spin below this order. In that state the Cu–Cu pairs at 6.26 Å that are parallel in this order have a mean cosine of −1.00, and the Cu–Cu pairs at 6.91 Å that are parallel in this order have a mean cosine of −1.00.", "In a classical Monte Carlo (UppASD) the cooled state orders at 0.15 K, against 0.25 K in mean field. Since that state isn't the collinear order that was calculated, neither of its temperatures is given as a value.", "The remaining notes are on the crystal's structure and ground state.", "The crystal's relaxation moved far from the starting structure.", "Another structure of this formula, one from the Materials Project in space group P-1, lies 32 meV per atom below the crystal.", "The magnetic order is undecided, since the lowest states are too close to rank with confidence."]}, "run_times": {"this_property": ["r²SCAN+U single point, 14 runs (42 atoms, spin-polarised): from 15 s (30 k-points) to 28 s (36 k-points) on 16 vCPUs (AMD EPYC), summing to 4.7 min.", "UppASD, classical Heisenberg Monte Carlo temperature scan with the model's ground state (1 spin and 3 couplings per cell, supercells of some thousands of spins): 32 s on 16 vCPUs (AMD EPYC).", "Together these used 84 vCPU-minutes."]}}